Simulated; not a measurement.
{"formula": "Ca2Cu4GeSi3", "space_group": "P-4m2", "property": "relaxed structure and formation energy", "method": {"name": "r²SCAN", "program": "dft", "known_error": "On alloys and other crystals with few anions or none in our tests, it missed measured formation enthalpies by 0.05 eV per atom and volumes by 1.5% on average. Its competing phases and elements may have used any of our builds. Put on one zero, their energies agreed within 0.13 meV per atom in nine of ten, but about one magnetic run in fifty ended in another state."}, "notes": ["A learned potential took the relaxation's first steps, and DFT finished it. No distortion of lower symmetry was looked for, except any that an order of spins or orbitals brings, so the crystal may be unstable against one.", "The hull is built from a list of measured and predicted phases of these elements, in the same method. Most of those were relaxed by a learned potential and then loosely by DFT, which in a few left the potential's cell as it was.", "In our tests the cohesive energies of 22 transition metals missed by 0.4 eV per atom on average, and a compound carries its elements' errors in proportion.", "The states at the Fermi level are averaged over about 0.1 eV.", "A label such as Cu1 counts that element's sites, in the structure's order.", "The formation energy is relative to fcc Ca, fcc Cu, diamond Ge and diamond Si.", "Our list of phases has no other structure of this formula, so none was compared."], "structure": {"cell": {"a": 4.037, "c": 10.03}, "sites": [["Ca", "2g", 0, 0.5, 0.2444], ["Cu", "1a", 0, 0, 0], ["Cu", "1b", 0.5, 0.5, 0], ["Cu", "2g", 0, 0.5, 0.6376], ["Ge", "1c", 0.5, 0.5, 0.5], ["Si", "1d", 0, 0, 0.5], ["Si", "2g", 0, 0.5, 0.8724]], "relaxed_in": "r²SCAN", "before_relaxation": {"source": "a calculated one from the Alexandria database", "space_group": "P-4m2", "cell": {"a": 4.111, "c": 9.94}, "sites": [["Ca", "2g", 0, 0.5, 0.2437], ["Cu", "1a", 0, 0, 0], ["Cu", "1b", 0.5, 0.5, 0], ["Cu", "2g", 0, 0.5, 0.6368], ["Ge", "1c", 0.5, 0.5, 0.5], ["Si", "1d", 0, 0, 0.5], ["Si", "2g", 0, 0.5, 0.875]]}}, "values": {"formation_energy_eV_per_atom": -0.363, "energy_above_hull_meV_per_atom": 64, "cohesive_energy_eV_per_atom": 4.13, "band_gap_eV": 0.0, "states_at_fermi_level_per_eV_per_atom": 0.34, "unenhanced_sommerfeld_coefficient_mJ_per_K2_per_mol_of_atoms": 0.8, "density_g_per_cm3": 4.99, "volume_Å3_per_atom": 16.34, "magnetic_order": "none", "dimensions_of_bonding": 3, "is_polar": false, "nearest_neighbours_Å": {"Cu–Si": 2.36, "Cu–Ge": 2.45, "Ca–Si": 3.09}, "neighbours": {"Ca": "6 Si (4 at 3.09 and 2 at 3.26 Å), 8 Cu (4 at 3.09 and 4 at 3.18 Å) and 2 Ge at 3.26 Å [1 more Si at 3.73 Å]", "Cu1 and Cu2": "4 Si at 2.39 Å, 4 Cu at 2.85 Å and 4 Ca at 3.18 Å", "Cu3": "3 Si (1 at 2.36 and 2 at 2.45 Å), 2 Ge at 2.45 Å and 4 Ca at 3.09 Å", "Ge": "4 Cu at 2.45 Å, 4 Si at 2.85 Å and 4 Ca at 3.26 Å [distorted cuboctahedron]", "Si1": "4 Cu at 2.45 Å, 4 Ge at 2.85 Å and 4 Ca at 3.26 Å [distorted cuboctahedron]", "Si2": "5 Cu (1 at 2.36 and 4 at 2.39 Å) and 4 Ca at 3.09 Å"}, "shortest_distances_of_other_pairs_Å": {"Si–Si": 3.83}, "lowest_mixture_of_other_formulas": [{"formula": "CaCu2Si2", "space_group": "I4/mmm", "share_of_atoms": 0.75, "formation_energy_eV_per_atom": -0.432, "structure_is_from": "the Materials Project"}, {"formula": "CaCu2Ge2", "space_group": "I4/mmm", "share_of_atoms": 0.25, "formation_energy_eV_per_atom": -0.414, "structure_is_from": "the Materials Project"}], "energy_above_that_mixture_meV_per_atom": 64}, "notes_on_the_results": {"notes": ["No lower state came from starting with parallel or opposed spins."]}, "run_times": {"relaxation_and_ground_state": ["The learned potential PET-MAD, first guess at the structure, which DFT may not use (10 atoms): 15 s on 4 vCPUs (AMD EPYC).", "r²SCAN single point, 11 runs: from 8 s (10 atoms, 196 k-points, light settings) to 32 s (20 atoms, 98 k-points, spin-polarised, light settings) on 4 vCPUs, summing to 3.0 min.", "r²SCAN single point (20 atoms, 108 k-points, spin-polarised, light settings): 29 s on 16 vCPUs (Intel Xeon).", "r²SCAN relaxation, 2 runs (10 atoms, 5 steps): 14 s (256 k-points) and 21 s (576 k-points) on 16 vCPUs (Intel Xeon).", "r²SCAN single point with band energies (10 atoms, 256 k-points, bands at 148 k-points): 13 s on 16 vCPUs (AMD EPYC).", "Together these used 33 vCPU-minutes."]}}